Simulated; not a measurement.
{"formula": "Cd4SeS3", "space_group": "Pmn2_1", "property": "lattice thermal conductivity", "of": {"temperature_K": 300}, "method": {"name": "the phonons' Boltzmann equation with three-phonon, four-phonon and isotope scattering, and wave-like tunnelling between branches, on forces from r²SCAN+rVV10", "program": "The DFT code, phono3py 4.13 and FourPhonon 1.3, with our own scripts for the force constants", "known_error": "In our test of r²SCAN near 300 K on 44 crystals that are bonded in three dimensions, it lay typically 13% above single crystals' measured values and 50% above polycrystals', and one in ten was off by a factor of 2."}, "notes": ["Se and S are ordered here on sites with like surroundings, over which a real sample may mix them at random. The conductivity is the ordered model's. Scattering by disorder is left out, so the disordered alloy's may be several times lower, above all where it mixes unlike masses.", "The conductivity is a mean over directions, for the perfect lattice as it is at 0 K, whether or not that survives to this temperature.", "The force constants were fitted to the forces in 86 randomly displaced supercells, with Born charges found by perturbation theory with r²SCAN.", "The strongest bonds set the cubic forces' share, which says little of a loosely held atom.", "The carriers' medians are weighted by the heat that each mode carries, and that of the free path needn't be the product of the other two. These medians follow whichever modes still carry the heat, so more scattering can raise them.", "Branches are counted from the lowest at each wavevector.", "The phonons' mesh has 441 wavevectors, and a listed mode's share of the heat is that of all its equivalent wavevectors together. The modes nearest Γ also stand for the longer waves that the mesh misses, so their shares, and those of the lowest frequencies, depend on the mesh. The four-phonon rates are sampled at random, so the lifetime and share of a mode that is scattered mostly that way can be far off.", "Tunnelling between branches is in the conductivity, and is left out of the shares of the heat and of the medians.", "An element's sites are numbered in the order in which the structure lists them.", "Wavevectors q are in the reciprocal axes of the conventional cell.", "The remaining notes are on the crystal's structure and ground state.", "The gap in r²SCAN+rVV10 is typically 20 to 30% too narrow, by our tests."], "values": {"conductivity_W_per_m_K": 6.1, "conductivity_by_axis_W_per_m_K": {"a": 6.1, "b": 5.8, "c": 6.4}, "isotopically_pure_conductivity_W_per_m_K": 6.2, "conductivity_in_100_nm_grains_W_per_m_K": 2.8, "conductivity_by_axis_within_one_100_nm_grain_W_per_m_K": {"a": 2.7, "b": 2.7, "c": 3.0}, "frequency_below_which_heat_is_carried_in_100_nm_grains_cm-1": {"50%": 39, "90%": 97}, "percent_of_heat_by_the_lowest_three_branches_in_100_nm_grains": 49, "lattice_thermal_diffusivity_mm2_per_s": 4.1, "isochoric_heat_capacity_MJ_per_m3_K": 1.5, "heat_carriers": {"median_free_path_nm": 160, "median_speed_km_per_s": 1.7, "median_lifetime_ps": 92, "percent_of_heat_capacity_that_carries_half_the_heat": 0.64}, "frequency_below_which_heat_is_carried_cm-1": {"50%": 29, "90%": 64}, "percent_of_heat_by_frequency_cm-1": {"0 to 20": 22, "20 to 30": 31, "30 to 40": 23, "40 to 50": 8, "50 to 60": 5, "60 to 70": 3, "70 to 80": 2, "80 to 90": 1, "90 to 100": 1, "over 100": 4}, "percent_of_heat_by_branch": {"1": 21, "2": 27, "3": 26, "4": 4, "5": 1, "6": 2, "7 to 48": 20}, "modes_that_carry_the_most_heat": [{"branch": 3, "at": "q = (1/7, 0, 0)", "equivalent_wavevectors": 2, "frequency_cm-1": 23, "speed_km_per_s": 3.9, "lifetime_ps": 240, "percent_of_heat": 4.9}, {"branch": 3, "at": "q = (0, 1/7, 0)", "equivalent_wavevectors": 2, "frequency_cm-1": 26, "speed_km_per_s": 3.9, "lifetime_ps": 190, "percent_of_heat": 4.8}, {"branch": 3, "at": "q = (1/7, 0, 1/9)", "equivalent_wavevectors": 4, "frequency_cm-1": 31, "speed_km_per_s": 3.8, "lifetime_ps": 130, "percent_of_heat": 4.2}, {"branch": 3, "at": "q = (0, 0, 1/9)", "equivalent_wavevectors": 2, "frequency_cm-1": 25, "speed_km_per_s": 4.5, "lifetime_ps": 160, "percent_of_heat": 4.1}, {"branch": 3, "at": "q = (1/7, 1/7, 0)", "equivalent_wavevectors": 4, "frequency_cm-1": 34, "speed_km_per_s": 3.6, "lifetime_ps": 93, "percent_of_heat": 3.0}, {"branch": 2, "at": "q = (0, 1/7, 1/9)", "equivalent_wavevectors": 4, "frequency_cm-1": 17, "speed_km_per_s": 2.3, "lifetime_ps": 200, "percent_of_heat": 2.8}, {"branch": 2, "at": "q = (1/7, 1/7, 1/9)", "equivalent_wavevectors": 8, "frequency_cm-1": 18, "speed_km_per_s": 2.0, "lifetime_ps": 150, "percent_of_heat": 2.6}, {"branch": 2, "at": "q = (1/7, 0, 1/9)", "equivalent_wavevectors": 4, "frequency_cm-1": 17, "speed_km_per_s": 2.3, "lifetime_ps": 170, "percent_of_heat": 2.1}], "heat_capacity_weighted_anharmonic_linewidth_percent_of_frequency": 1.6, "cubic_forces_at_classical_thermal_displacements_percent_of_harmonic": 23, "four_phonon_percent_of_heat_carrying_phonons_scattering": 35, "tunnelling_percent_of_conductivity": 2}, "structure": {"cell": {"a": 8.371, "b": 7.25, "c": 6.812}, "sites": [["Cd", "2a", 0, 0.163, 0], ["Cd", "2a", 0, 0.8217, 0.4838], ["Cd", "4b", 0.2439, 0.6624, 0.9828], ["Se", "2a", 0, 0.1649, 0.6116], ["S", "2a", 0, 0.8295, 0.1113], ["S", "4b", 0.2491, 0.3342, 0.1104]], "relaxed_in": "r²SCAN+rVV10", "starting_structure": "a calculated one from the Alexandria database"}, "ground_state": {"method": "r²SCAN+rVV10", "program": "dft", "energy_above_hull_meV_per_atom": 2, "magnetic_order": "none"}, "notes_on_the_results": {"notes": ["The conductivity would be 72% higher without four-phonon scattering, and 1% lower in the relaxation-time approximation. The rise without four-phonon scattering is more than those collisions' share suggests, partly since it rests on modes with little other scattering, which are sampled coarsely.", "Our own correction for the longest sound waves, which phono3py's mesh samples poorly, gives 16% of the conductivity.", "The grains' walls are taken to scatter every phonon. The conductivity in grains includes 0.15 W/(m K) of tunnelling, which was calculated again with the walls' scattering added to the modes' widths. The values by axis within one grain include tunnelling.", "By the fitted force constants, the lowest optical mode at Γ is 35 cm⁻¹, moving the atoms mostly along a, with 72% of its kinetic energy on Cd (68% on Cd3) and 21% on Se; and the lowest mode of the waves that double the cell, at q = (0, 1/2, 0), is 27 cm⁻¹, moving the atoms mostly along a, with 72% of its kinetic energy on Cd (49% on Cd3 and 14% on Cd1) and 18% on Se. Under 40 cm⁻¹ the fit can be off by tens of cm⁻¹, and can hide a weak instability. A mode can be low because its atoms are heavy, so these shares needn't show which atom is held most loosely.", "A separate calculation of its harmonic spectrum, by frozen waves, found no imaginary mode at its own wavevectors."]}, "run_times": {"this_property": ["Drawing of randomly displaced supercells: 2 s on 4 vCPUs (AMD EPYC).", "r²SCAN+rVV10 single point, 90 runs: from 11 s (48 atoms, 6 k-points) to 2.1 min (80 atoms, 16 k-points) on 16 vCPUs, summing to 40 min.", "r²SCAN DFPT permittivity and Born charges with their ground state (16 atoms, 72 k-points, further k-points of its own for the field's response): 4.4 min on 16 vCPUs (Intel Xeon).", "phono3py and FourPhonon, phonon Boltzmann transport with three-phonon scattering and randomly sampled four-phonon processes, after a fit of force constants to given forces (16 atoms, 441 three-phonon q-points): 2.8 min on 16 vCPUs (AMD EPYC).", "Together these used 12 vCPU-hours."]}}